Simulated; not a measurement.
{"formula": "HfPd2", "space_group": "Cmcm", "property": "relaxed structure and formation energy", "method": {"name": "r²SCAN", "program": "dft", "known_error": "On alloys and other crystals with few anions or none in our tests, it missed measured formation enthalpies by 0.05 eV per atom and volumes by 1.5% on average. Its competing phases and elements may have used any of our builds. Put on one zero, their energies agreed within 0.13 meV per atom in nine of ten, but about one magnetic run in fifty ended in another state."}, "notes": ["A learned potential took the relaxation's first steps, and DFT finished it. No distortion of lower symmetry was looked for, except any that an order of spins or orbitals brings, so the crystal may be unstable against one.", "The values with spin–orbit coupling rest on a further run, with no atom moved. All the others leave it out.", "The hull is built from a list of measured and predicted phases of these elements, in the same method. Most of those were relaxed by a learned potential and then loosely by DFT, which in a few left the potential's cell as it was.", "In our tests the cohesive energies of 22 transition metals missed by 0.4 eV per atom on average, and a compound carries its elements' errors in proportion.", "The states at the Fermi level are averaged over about 0.1 eV.", "A label such as Pd1 counts that element's sites, in the structure's order.", "The formation energy is relative to hcp Hf and fcc Pd (ferromagnetic in r²SCAN, unlike the real metal; the moments lower that metal by about 10 meV per Pd atom)."], "structure": {"cell": {"a": 3.646, "b": 13.113, "c": 4.196}, "sites": [["Hf", "4c", 0, 0.1017, 0.25], ["Pd", "4c", 0, 0.4285, 0.25], ["Pd", "4c", 0, 0.7559, 0.25]], "relaxed_in": "r²SCAN", "before_relaxation": {"source": "a calculated one from the Alexandria database", "space_group": "Cmcm", "cell": {"a": 3.624, "b": 13.276, "c": 4.252}, "sites": [["Hf", "4c", 0, 0.1015, 0.25], ["Pd", "4c", 0, 0.4297, 0.25], ["Pd", "4c", 0, 0.7569, 0.25]]}}, "values": {"formation_energy_eV_per_atom": -0.811, "energy_above_hull_meV_per_atom": 14, "cohesive_energy_eV_per_atom": 5.67, "band_gap_eV": 0.0, "states_at_fermi_level_per_eV_per_atom": 0.42, "unenhanced_sommerfeld_coefficient_mJ_per_K2_per_mol_of_atoms": 0.98, "density_g_per_cm3": 12.96, "volume_Å3_per_atom": 16.72, "magnetic_order": "none", "formation_energy_with_spin_orbit_eV_per_atom": -0.812, "band_gap_with_spin_orbit_eV": 0.0, "states_at_fermi_level_with_spin_orbit_per_eV_per_atom": 0.4, "dimensions_of_bonding": 3, "is_polar": false, "nearest_neighbours_Å": {"Hf–Pd": 2.72}, "neighbours": {"Hf": "10 Pd (2 at 2.72, 6 at 2.81 and 2 at 2.91 Å) and 2 Hf at 3.39 Å", "Pd1": "6 Hf (4 at 2.81 and 2 at 2.91 Å) and 6 Pd (2 at 2.81, 2 at 2.91 and 2 at 3.20 Å)", "Pd2": "4 Hf (2 at 2.72 and 2 at 2.81 Å) and 8 Pd (4 at 2.78, 2 at 2.91 and 2 at 3.20 Å)"}, "lowest_mixture_of_other_formulas": [{"formula": "Hf3Pd5", "space_group": "P4/mmm", "share_of_atoms": 0.667, "formation_energy_eV_per_atom": -0.797, "structure_is_by_analogy": true}, {"formula": "HfPd3", "space_group": "P6_3/mmc", "share_of_atoms": 0.333, "formation_energy_eV_per_atom": -0.881, "structure_is_from": "the Materials Project"}], "energy_above_that_mixture_meV_per_atom": 14}, "notes_on_the_results": {"notes": ["Another structure of this formula, one built by analogy with a form of TiPd₂, in space group I4/mmm, lies 5 meV per atom below the crystal, which counts as a tie, and has nearly the same volume.", "No lower state came from starting with parallel or opposed spins."]}, "run_times": {"relaxation_and_ground_state": ["The learned potential PET-MAD, first guess at the structure, which DFT may not use (6 atoms): 14 s on 4 vCPUs (AMD EPYC).", "r²SCAN single point, 9 runs: from 9 s (6 atoms, 100 k-points, spin-polarised) to 29 s (12 atoms, 168 k-points, spin-polarised, light settings) on 4 vCPUs (AMD EPYC), summing to 2.6 min.", "r²SCAN single point, 2 runs (12 atoms, 168 k-points, spin-polarised, light settings): 12 to 17 s each on 16 vCPUs (AMD EPYC).", "r²SCAN relaxation (6 atoms, 400 k-points, 7 steps): 30 s on 4 vCPUs (AMD EPYC).", "r²SCAN relaxation (6 atoms, 900 k-points, 6 steps): 8 s on 16 vCPUs (AMD EPYC).", "r²SCAN single point with band energies (6 atoms, 450 k-points, bands at 373 k-points): 13 s on 16 vCPUs (AMD EPYC).", "r²SCAN single point with density of states (6 atoms, 288 k-points, 2,304-point k-mesh for the density of states): 21 s on 4 vCPUs (AMD EPYC).", "r²SCAN+SOC single point with density of states (6 atoms, 288 k-points, 2,304-point k-mesh for the density of states): 16 s on 16 vCPUs (AMD EPYC).", "Together these used 32 vCPU-minutes."]}}